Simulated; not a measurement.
{"formula": "BaCuV2O7", "space_group": "Pnma", "property": "vacancy", "of": {"defect": "Ba vacancy", "charge": 0}, "method": {"name": "r²SCAN supercell, relaxed in a fixed cell", "program": "dft", "known_error": "In 25 pure metals the vacancy's energy was 0.3 eV from the measured one on average and up to 1.1 eV off, and five vacancies other than O's in compounds with a gap were 0.2 to 1.1 eV too low; no alloy or metallic compound was checked, and of magnetic compounds only two oxides, whose O vacancies were 0.3 and 0.9 eV too high."}, "notes": ["It is in a ferromagnetic supercell of 88 atoms that repeats every 9.3 Å.", "In the compound the chemical potential of Ba is at most its element's, and wherever it is lower, the vacancy costs less by as much.", "Only the neutral defect was calculated, though in a crystal with a gap a charged one may cost less.", "The remaining notes are on the crystal's structure and ground state.", "r²SCAN can choose the wrong magnetic order, or give one to a crystal that really has none."], "caution": "Some of these results are doubtful; see the notes after them.", "structure": {"cell": {"a": 15.068, "b": 5.494, "c": 7.483}, "sites": [["Ba", "4c", 0.2009, 0.25, 0.1171], ["Cu", "4c", 0.1328, 0.25, 0.6143], ["V", "4c", 0.3941, 0.25, 0.8568], ["V", "4c", 0.4097, 0.25, 0.3862], ["O", "4c", 0.0174, 0.25, 0.1396], ["O", "4c", 0.374, 0.25, 0.6185], ["O", "4c", 0.4965, 0.25, 0.9192], ["O", "8d", 0.142, 0.4995, 0.7976], ["O", "8d", 0.1622, 0.4996, 0.4372]], "relaxed_in": "r²SCAN", "starting_structure": "a measured one from the Crystallography Open Database"}, "values": {"formation_energy_with_its_atom_put_in_its_element_eV": 9.9, "the_same_with_no_atom_moved_eV": 10.68, "element_as": "bcc Ba (space group Im-3m)", "change_of_net_moment_muB": 0.0}, "ground_state": {"method": "r²SCAN", "program": "dft", "energy_above_hull_meV_per_atom": 0, "magnetic_order": "ferromagnetic", "kind_of_order_is_decided_in_this_method": false}, "notes_on_the_results": {"notes": ["Relaxing moves the nearest atoms: 11 O by 0.02 to 0.17 Å outwards.", "The crystal's gap in r²SCAN is 1.40 eV, and the vacancy leaves 2.0 empty states in it, about 0.4 eV above the valence band, and 1.0 holes in the valence band or near it. Further empty levels lie down to about 0.1 eV under the conduction band.", "Many real oxides, nitrides and halides trap a hole on one or two anions beside a cation's vacancy, and a functional without exact exchange tends to spread it. So such a vacancy's empty levels may lie much deeper in the gap, and nothing here shows that it is a shallow acceptor.", "A learned potential (PET-OMat) gave DFT its first guess, and found no other low minimum by pushing the atoms around this vacancy. Four further starting structures for DFT had a new bond between two of the vacancy's anions. Those gave no clearly lower form. Also relaxed: the same site from a starting structure with bonded anions, 1.83 eV higher (its largest move is O's 1.04 Å and its shortest new contact is O–O at 1.43 Å); the same site from a starting structure with bonded anions, 2.26 eV higher (its largest move is O's 0.97 Å and its shortest new contact is O–O at 1.44 Å).", "The remaining notes are on the crystal's structure and ground state.", "The magnetic order is undecided, since the lowest states are too close to rank with confidence.", "Without a U, the gap in r²SCAN of a compound with moments on an open d shell can be several times too narrow."]}, "run_times": {"this_property": ["The learned potential PET-OMat, relaxations of a supercell with a vacancy (87 atoms, 1 defect position): 5.3 min on 16 vCPUs (AMD EPYC).", "r²SCAN relaxation in a fixed cell, 6 runs (4 k-points, spin-polarised): from 41 s (88 atoms, 6 steps) to 2.2 min (87 atoms, 12 steps) on 16 vCPUs (AMD EPYC), summing to 9.6 min.", "r²SCAN single point, 6 runs (spin-polarised): from 21 s (44 atoms, 32 k-points) to 1.8 min (87 atoms, 16 k-points) on 16 vCPUs (AMD EPYC), summing to 4.8 min.", "r²SCAN single point (44 atoms, 8 k-points, spin-polarised): 38 s on 4 vCPUs (AMD EPYC).", "Together these used 5.3 vCPU-hours.", "Its runs, timed or not, include those on the perfect crystal, but not any shared ones behind its element's energy."]}}